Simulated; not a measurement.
{"material": "amorphous SiO₂/largely crystalline HfO₂ with an oxide layer of Sc, at 3.6×10¹⁴ cations/cm²", "family": "thinner and thicker dipole layers between amorphous silica and largely crystalline hafnia", "design": {"dopant": "Sc", "codopant": null, "share": 50, "cations": 4}, "added_cations_1e14_per_cm2": {"Sc": 3.63}, "method": "Learned potentials made this structure. NEP89 quenched the two films, and PET-MAD relaxed them, and then, with every mass set to 25 u, melted the middle of the stack at 5000 K, held it at 3200 K for 4.5 ps, cooled it to 1400 K in 9 ps and then to 100 K, and relaxed it. r²SCAN at 500 eV (PAW, Γ point, dipole correction) then relaxed it for up to 12 steps, towards 0.12 eV/Å. Atoms tagged 0 stayed where the potentials put them, and those tagged 2 moved as one body. The undoped stacks' and crystalline oxides' values were calculated beforehand in the DFT code, with the same PAW files. A threshold shift is the vacuum step of a blank, which is the same stack with a layer of HfO₂, less this stack's. The blank's layer has as many cations as this one. What HSE06 adds to the blank is taken from a blank with eight. No cell was tested for whether bonds still join the silica to the hafnia.", "check_against_measurements": "At this dose the method failed its check. With La, Al and Y, mean shifts from the blank were 0.165 V off, where predicting no shift gives 0.166, though the three came out in the measured order. From the stack with no layer, which wasn't the check's zero, they were 0.05 V off. The measured values were interpolated or scaled from other doses, and the other elements and quantities are unchecked at this one. Measured with Sc alone, in other stacks: −0.05 V for a whole film of its oxide, with fixed charge taken out (Adachi et al., ECS Transactions 11(4), 157, 2007).", "limits": "There is no silicon channel, gate metal or fixed charge, and the layer was put at the interface by hand. The potentials have no explicit long-range electrostatics. PET-MAD's energies favour large dipoles more than r²SCAN's do, so it probably exaggerates differences between layers. The slab's free faces can set its gap. The melt's height is fixed by an assumed volume for each oxide, which the added thickness mostly repeats.", "note": "This is one small glass. Its step scatters from glass to glass by 0.6 to 1.2 V, depending on the layer, so only the mean of many is a prediction. A state's shares are as the DFT code divides it among the atoms, and another division would give other shares.", "zero_of_the_shifts": "The blank only adds HfO₂ to HfO₂, which should shift nothing, yet its vacuum step lies 0.21 ± 0.05 V from that of the stack with no layer, for an unknown cause. So the zero of these shifts is unsure by about that much, and those from the blank were mostly more negative than the measured ones. This layer's mean shift is negative from the blank and positive from the stack with no layer, so the calculation doesn't show which way it moves a threshold.", "threshold_shift_of_all_cells_V": {"mean": -0.007, "standard_error": 0.067, "cells": 128, "mean_from_the_stack_with_no_layer": 0.206}, "r2SCAN": {"vacuum_step_hafnia_less_silica_eV": -2.103, "slab_gap_eV": 3.847, "highest_filled_state_shares": {"O": 0.95, "Si": 0.03, "Hf": 0.01, "Sc": 0.01}, "lowest_empty_state_shares": {"O": 0.4, "Si": 0.0, "Hf": 0.6, "Sc": 0.0}, "threshold_shift_V": 0.234, "largest_force_left_eV_per_angstrom": 0.041, "dopants": {"Sc": {"effective_coordination_number": 4.85, "oxygen_bond_angstrom": 2.091, "share_of_its_oxygens_on_Si": 0.6, "share_of_its_oxygens_on_Hf": 0.65}}, "Si_O_Si_bridges": 40, "oxygens_on_one_Si": 17, "O_O_bonds": 0}, "structure_from_the_learned_potentials": {"cell_angstrom": [10.5, 10.5, 28.0], "elements": "O O O O Si O O Si Si Si O O Si O O O O Si Si O O O O O Si Si O Si O O O O O Si Si Si O Si Si Si Si O O O O O O Si O O O O O O O O O O Si Si Si O O Si O O Si O O O Si O O O Hf O O Hf O O O Hf O O Hf O Hf Hf O O O O Hf Hf Hf O O O Hf Hf O O O O O O O Hf Hf Hf Hf O O Hf Hf O O O O Hf O O Hf Hf O Hf O Hf O O O Hf O O O O O O Hf O O O O O Sc Sc O Sc Sc O O O O O", "tags": "0100101111100111011011101001101010000000011100100110101000010000011011102121121212222122211211122112222222111111122211111211211212121212222212111111111111", "positions_angstrom": [[6.782, 2.084, 7.734], [10.309, 7.674, 13.323], [2.41, 1.189, 8.531], [6.141, 0.869, 5.494], [0.793, 3.849, 12.44], [6.708, 7.78, 6.762], [6.964, 7.408, 10.516], [9.038, 2.3, 11.416], [10.077, 4.799, 9.995], [9.422, 8.804, 12.47], [5.49, 10.088, 15.553], [4.824, 8.987, 5.615], [7.979, 6.825, 7.18], [5.199, 2.314, 12.267], [4.969, 5.829, 10.231], [4.128, 3.404, 10.04], [10.348, 5.186, 8.416], [2.477, 0.369, 9.962], [8.512, 7.443, 10.096], [9.706, 1.882, 8.136], [1.478, 0.656, 11.168], [8.49, 5.976, 15.096], [1.537, 9.876, 14.537], [5.014, 4.557, 7.931], [4.822, 2.072, 10.673], [10.426, 5.354, 6.8], [1.465, 5.712, 6.348], [1.786, 0.539, 17.661], [2.242, 9.325, 9.493], [2.702, 5.34, 8.626], [9.353, 6.133, 10.625], [10.083, 3.88, 6.244], [10.379, 2.432, 12.365], [9.359, 0.531, 8.97], [7.016, 2.098, 6.121], [4.957, 0.007, 6.222], [5.346, 5.989, 5.672], [6.513, 0.741, 8.591], [1.21, 9.049, 8.254], [5.143, 7.518, 6.282], [9.977, 2.309, 6.59], [9.046, 3.578, 10.386], [3.474, 7.932, 14.112], [0.915, 4.42, 10.873], [9.336, 6.486, 6.305], [7.905, 10.429, 8.609], [3.91, 0.75, 10.574], [2.366, 6.455, 7.499], [0.948, 1.643, 6.255], [9.963, 10.161, 13.119], [6.181, 1.442, 10.018], [7.331, 5.355, 7.37], [10.482, 7.42, 16.53], [8.602, 1.874, 5.781], [7.09, 5.396, 12.17], [1.222, 7.476, 8.044], [6.362, 3.542, 5.721], [3.753, 7.246, 7.145], [2.174, 0.802, 6.935], [6.067, 6.329, 11.364], [5.979, 4.816, 6.65], [10.334, 9.829, 8.53], [5.356, 10.391, 7.82], [4.13, 4.898, 9.247], [1.809, 9.721, 6.907], [10.394, 4.854, 13.26], [6.462, 1.633, 13.177], [3.577, 0.885, 6.114], [9.228, 0.975, 10.514], [7.791, 2.245, 12.447], [4.559, 6.734, 13.888], [8.545, 7.534, 8.5], [7.446, 5.838, 20.68], [7.534, 1.815, 16.868], [2.194, 6.957, 20.976], [2.116, 3.173, 13.119], [9.19, 2.006, 18.872], [9.196, 1.705, 20.977], [1.966, 9.879, 18.865], [7.444, 8.364, 20.487], [4.475, 5.176, 17.665], [3.944, 4.373, 22.076], [3.936, 3.116, 20.493], [5.694, 8.329, 22.439], [2.194, 1.708, 20.978], [6.654, 0.038, 13.284], [5.696, 6.955, 20.971], [3.943, 9.622, 22.074], [2.197, 5.523, 22.506], [8.688, 9.782, 15.539], [9.031, 9.75, 18.462], [0.441, 8.363, 20.49], [7.232, 8.896, 18.523], [3.488, 9.708, 14.996], [5.542, 6.595, 16.929], [5.697, 5.521, 22.5], [0.442, 3.114, 20.495], [0.664, 1.703, 17.018], [7.0, 9.045, 14.608], [5.695, 1.706, 20.976], [9.195, 3.078, 22.448], [2.192, 8.33, 22.446], [5.694, 0.27, 22.503], [2.195, 0.272, 22.504], [3.944, 0.591, 20.684], [7.444, 3.113, 20.492], [9.477, 4.282, 17.66], [10.465, 8.843, 15.028], [7.591, 3.277, 18.3], [0.5, 3.218, 18.402], [3.76, 3.525, 18.255], [2.262, 1.829, 18.778], [5.671, 2.425, 18.588], [0.444, 9.619, 22.075], [7.445, 9.618, 22.073], [9.195, 0.268, 22.504], [4.038, 8.014, 16.752], [0.619, 9.872, 16.93], [5.626, 7.466, 18.837], [5.557, 1.305, 16.636], [4.235, 5.176, 14.224], [7.445, 0.589, 20.686], [3.783, 8.894, 18.457], [8.842, 6.126, 16.964], [9.194, 8.327, 22.442], [0.454, 8.335, 18.378], [7.083, 5.106, 17.546], [7.446, 4.372, 22.072], [5.674, 10.122, 18.23], [9.193, 5.521, 22.502], [5.83, 7.232, 14.889], [0.445, 4.37, 22.079], [1.982, 4.41, 18.28], [5.693, 3.081, 22.444], [4.072, 2.679, 16.408], [0.445, 0.587, 20.685], [0.446, 5.836, 20.686], [2.193, 3.08, 22.449], [9.196, 6.954, 20.973], [3.936, 8.366, 20.49], [7.361, 7.777, 16.877], [3.943, 5.84, 20.685], [2.198, 7.399, 18.841], [3.226, 0.126, 16.912], [1.383, 0.948, 13.054], [8.788, 5.979, 13.196], [3.363, 0.964, 13.992], [9.309, 0.641, 17.128], [3.97, 3.068, 14.175], [5.08, 7.077, 12.397], [9.306, 8.652, 10.86], [5.931, 2.201, 14.633], [9.268, 7.109, 18.86], [7.985, 8.206, 13.076]]}, "structure_after_r2SCAN": {"cell_angstrom": [10.5, 10.5, 28.0], "elements": "O O O O Si O O Si Si Si O O Si O O O O Si Si O O O O O Si Si O Si O O O O O Si Si Si O Si Si Si Si O O O O O O Si O O O O O O O O O O Si Si Si O O Si O O Si O O O Si O O O Hf O O Hf O O O Hf O O Hf O Hf Hf O O O O Hf Hf Hf O O O Hf Hf O O O O O O O Hf Hf Hf Hf O O Hf Hf O O O O Hf O O Hf Hf O Hf O Hf O O O Hf O O O O O O Hf O O O O O Sc Sc O Sc Sc O O O O O", "tags": "0100101111100111011011101001101010000000011100100110101000010000011011102121121212222122211211122112222222111111122211111211211212121212222212111111111111", "positions_angstrom": [[6.782, 2.084, 7.734], [10.039, 8.019, 13.301], [2.41, 1.189, 8.531], [6.141, 0.869, 5.494], [0.558, 4.11, 12.455], [6.708, 7.78, 6.762], [6.825, 7.53, 10.396], [8.902, 2.436, 11.344], [9.956, 4.926, 9.974], [9.149, 9.085, 12.386], [5.192, 10.572, 15.452], [4.824, 8.987, 5.615], [7.979, 6.825, 7.18], [5.058, 2.607, 12.111], [4.9, 5.811, 10.283], [4.005, 3.384, 9.913], [10.348, 5.186, 8.416], [2.418, 0.395, 9.964], [8.39, 7.546, 10.07], [9.706, 1.882, 8.136], [1.334, 0.803, 11.057], [8.111, 6.479, 14.995], [1.292, 10.316, 14.427], [5.014, 4.557, 7.931], [4.723, 2.103, 10.587], [10.426, 5.354, 6.8], [1.465, 5.712, 6.348], [1.342, 1.241, 17.413], [2.204, 9.341, 9.522], [2.702, 5.34, 8.626], [9.212, 6.246, 10.63], [10.083, 3.88, 6.244], [10.219, 2.655, 12.32], [9.359, 0.531, 8.97], [7.016, 2.098, 6.121], [4.957, 0.007, 6.222], [5.346, 5.989, 5.672], [6.513, 0.741, 8.591], [1.21, 9.049, 8.254], [5.143, 7.518, 6.282], [9.977, 2.309, 6.59], [8.923, 3.699, 10.301], [3.164, 8.368, 13.804], [0.759, 4.649, 10.914], [9.336, 6.486, 6.305], [7.905, 10.429, 8.609], [3.821, 0.774, 10.65], [2.366, 6.455, 7.499], [0.948, 1.643, 6.255], [9.675, 10.472, 12.991], [6.094, 1.446, 9.994], [7.331, 5.355, 7.37], [10.022, 8.072, 16.412], [8.602, 1.874, 5.781], [6.911, 5.682, 12.237], [1.222, 7.476, 8.044], [6.362, 3.542, 5.721], [3.753, 7.246, 7.145], [2.174, 0.802, 6.935], [5.921, 6.542, 11.33], [5.979, 4.816, 6.65], [10.334, 9.829, 8.53], [5.356, 10.391, 7.82], [4.13, 4.898, 9.247], [1.809, 9.721, 6.907], [10.152, 5.068, 13.317], [6.255, 1.978, 13.069], [3.577, 0.885, 6.114], [9.127, 1.087, 10.489], [7.649, 2.478, 12.375], [4.241, 7.157, 13.639], [8.545, 7.534, 8.5], [6.931, 6.65, 20.462], [7.065, 2.452, 16.728], [1.679, 7.769, 20.759], [1.9, 3.465, 13.091], [8.714, 2.744, 18.669], [8.681, 2.518, 20.76], [1.457, 10.63, 18.661], [6.929, 9.176, 20.27], [3.956, 5.814, 17.371], [3.429, 5.186, 21.859], [3.421, 3.929, 20.276], [5.18, 9.142, 22.222], [1.679, 2.52, 20.76], [6.325, 0.381, 13.158], [5.181, 7.768, 20.754], [3.428, 10.435, 21.857], [1.682, 6.335, 22.289], [8.32, 10.392, 15.353], [8.553, 10.51, 18.225], [-0.074, 9.176, 20.273], [6.79, 9.589, 18.291], [3.233, 10.071, 14.829], [5.07, 7.228, 16.77], [5.182, 6.334, 22.282], [-0.073, 3.926, 20.278], [0.209, 2.395, 16.781], [6.682, 9.459, 14.504], [5.18, 2.518, 20.759], [8.68, 3.89, 22.23], [1.677, 9.142, 22.228], [5.179, 1.082, 22.285], [1.68, 1.084, 22.286], [3.429, 1.403, 20.467], [6.929, 3.926, 20.275], [8.979, 5.006, 17.529], [10.119, 9.439, 14.864], [7.095, 3.962, 18.107], [0.022, 3.926, 18.167], [3.284, 4.152, 17.984], [1.796, 2.546, 18.54], [5.177, 3.116, 18.426], [-0.071, 10.431, 21.858], [6.93, 10.43, 21.856], [8.68, 1.081, 22.287], [3.541, 8.679, 16.535], [0.18, 10.567, 16.686], [5.135, 8.185, 18.621], [5.132, 1.844, 16.442], [3.906, 5.599, 13.936], [6.93, 1.401, 20.468], [3.276, 9.621, 18.234], [8.378, 6.816, 16.829], [8.679, 9.139, 22.225], [-0.055, 9.105, 18.177], [6.588, 5.816, 17.407], [6.931, 5.184, 21.855], [5.211, 10.81, 18.066], [8.679, 6.333, 22.284], [5.408, 7.678, 14.747], [-0.07, 5.183, 21.862], [1.514, 5.085, 18.027], [5.179, 3.894, 22.227], [3.695, 3.27, 16.152], [-0.07, 1.4, 20.467], [-0.068, 6.648, 20.469], [1.678, 3.893, 22.232], [8.682, 7.767, 20.756], [3.421, 9.178, 20.273], [6.908, 8.461, 16.629], [3.429, 6.652, 20.468], [1.693, 8.161, 18.63], [2.81, 0.77, 16.723], [1.301, 1.29, 12.916], [8.615, 6.293, 13.162], [3.197, 1.326, 13.818], [8.847, 1.339, 16.835], [3.753, 3.527, 13.986], [4.907, 7.446, 12.199], [9.128, 8.799, 10.798], [5.693, 2.629, 14.478], [8.692, 7.935, 18.67], [7.702, 8.579, 13.002]]}, "run_times": ["melt and quench of 2 cells with the learned potential PET-MAD, 64 runs (154 atoms): 1,883 to 4,346 s each on 4 vCPUs (AMD EPYC, Intel Xeon).", "r²SCAN relaxation, 128 runs (154 atoms): 101 to 874 s each on 16 vCPUs (AMD EPYC, Intel Xeon).", "HSE06 single point, 4 runs (154 atoms): 328 to 434 s each on 16 vCPUs (AMD EPYC)."]}